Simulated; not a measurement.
{"formula": "VOF", "space_group": "Ama2", "property": "spontaneous polarisation and its reversal", "method": {"name": "r²SCAN+U (U = 1 eV on V), by the Berry phase along a path from a relaxed non-polar structure, at 0 K", "program": "The DFT code, with our own scripts for that structure, the path, the branch and the barrier", "known_error": "No measurement tests this route's polarisation, but those of 22 ferroelectric phases were typically 28% from the measured ones in our tests."}, "notes": ["The polarisation by this route is the change from the reference, a non-polar structure halfway to the reversed crystal, on the one branch that the Berry phase follows over 11 points of a path from there to the crystal, which are interpolated and not relaxed. It is the charge that this route carries, and one that moves other atoms, or turns whole molecules, can give another size or the opposite sign.", "The reference is the top of the path. Another route could be easier.", "References were sought only in the crystal's primitive cell. An antipolar order that needs a larger cell wasn't tried, and could lie far lower, even below the crystal.", "The remaining notes are on the crystal's structure and ground state.", "In our tests on oxides, the gap in r²SCAN with a U missed measured ones by 0.5 eV on average, and was about as often too wide as too narrow.", "r²SCAN+U can choose the wrong magnetic order, or give one to a crystal that really has none."], "caution": "Some of these results are doubtful; see the notes after them.", "values": {"spontaneous_polarisation_μC_per_cm2": null, "switching_barrier_upper_bound_meV_per_atom": 424, "polar_well_depth_upper_bound_meV_per_atom": null, "ideal_switching_field_upper_bound_MV_per_cm": null, "polarisation_by_this_route_μC_per_cm2": 1.3, "its_components_along_the_axes_μC_per_cm2": {"c": 1.3}, "quanta_between_branches_μC_per_cm2": {"c": 39.7}, "shifts_along_the_polarisation_Å": {"V1": -0.1, "V2": 0.1, "V3": 0.0, "O1": -0.44, "O2": 0.43, "O3": 0.0, "F1": 0.27, "F2": -0.25, "F3": -0.01}, "reference_band_gap_eV": 0.24, "reference_energy_above_the_crystal_meV_per_atom": null, "reference_structure": {"space_group": "C2/c", "cell": {"a": 6.65, "b": 6.67, "c": 14.077, "beta": 90.22}, "sites": [["V", "8f", 0.2346, 0.0222, 0.4373], ["V", "8f", 0.2349, 0.4944, 0.3137], ["O", "4a", 0, 0, 0], ["O", "4e", 0, 0.51, 0.25], ["O", "8f", 0.2456, 0.2569, 0.3743], ["F", "4b", 0, 0.5, 0], ["F", "4e", 0, 0.0092, 0.25], ["F", "8f", 0.2366, 0.2598, 0.1253]]}}, "structure": {"cell": {"a": 12.301, "b": 6.564, "c": 6.537}, "sites": [["V", "4a", 0, 0, 0], ["V", "4b", 0.25, 0.0073, 0.0604], ["V", "8c", 0.1244, 0.4687, 0.0302], ["O", "4a", 0, 0, 0.7125], ["O", "4b", 0.25, 0.4923, 0.8461], ["O", "8c", 0.1243, 0.1829, 0.0295], ["F", "4a", 0, 0, 0.3208], ["F", "4b", 0.25, 0.4757, 0.2415], ["F", "8c", 0.1255, 0.2905, 0.5286]], "relaxed_in": "r²SCAN+U (U = 1 eV on V)", "starting_structure": "a calculated one from the Alexandria database"}, "ground_state": {"method": "r²SCAN+U", "program": "dft", "energy_above_hull_meV_per_atom": 8, "magnetic_order": "ferromagnetic"}, "notes_on_the_results": {"notes": ["Those differ slightly, which adds to the error of any difference between the runs, and can by itself fail a check.", "The polarisation is given as this route's and not as the crystal's, since a path with a barrier of over 300 meV per atom doesn't show that a field could reverse the crystal.", "Relaxed with its symmetry held, the reference came out 424 meV per atom above the crystal. It is given with its own axes, origin and order of sites.", "The shifts of the crystal's sites run from the reference to the crystal, and are measured from the mean of the F atoms. The largest shift in any direction is 0.79 Å, of V.", "No switching field is given, since the polarisation, as interpolated over 8 even steps, grows only slowly along part of the path, or falls there.", "The path has a gap at every point that was calculated.", "With a U this crystal's electrons have several states, which weren't searched again in the reference. That could therefore lie lower, so its energy, the well's depth and the field aren't given as values. Where a reference slides back into the crystal, it is relaxed again from a symmetric filling of the orbitals, which can leave it tens of meV per atom too high.", "The remaining notes are on the crystal's structure and ground state.", "The crystal lies 8 meV per atom above another structure of this formula, one from our own calculations in space group Pmn2_1."]}, "run_times": {"this_property": ["r²SCAN+U relaxation, 2 runs (24 atoms, spin-polarised): 39 s (64 k-points, 2 steps) and 67 s (96 k-points, 8 steps) on 16 vCPUs (AMD EPYC).", "r²SCAN+U single point (24 atoms, 128 k-points, spin-polarised): 42 s on 16 vCPUs (AMD EPYC).", "r²SCAN+U single point with band energies, 2 runs (24 atoms, 128 k-points, spin-polarised): 52 s (bands at 10 k-points) and 68 s (bands at 133 k-points) on 16 vCPUs (AMD EPYC).", "r²SCAN+U single point with Berry-phase polarisation, 11 runs (24 atoms, 72 k-points, spin-polarised): 98 s to 2.5 min each on 16 vCPUs (AMD EPYC), summing to 24 min.", "r²SCAN+U single point with Berry-phase polarisation, 2 runs (24 atoms, 72 k-points, spin-polarised): 18 to 22 s each on 16 vCPUs (AMD EPYC).", "Together these used 7.7 vCPU-hours."]}}